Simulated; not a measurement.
{"formula": "Ti3Co2Au3", "space_group": "P-62m", "property": "magnetic moments under pressure", "method": {"name": "r²SCAN, from cells of slightly less and more volume with the shape and atoms relaxed, at 0 K", "program": "dft", "known_error": "In our tests of r²SCAN on three strongly magnetic metals, the net moment's fall with pressure was within 12% of the measured one in two of them, but three times too small in YFe₂, and in 29 crystals whose d ln m/d ln V was 1 or more, another meta-GGA found no magnetic order in half, and typically differed by a factor of two in the rest."}, "notes": ["The values leave out spin–orbit coupling.", "The remaining notes are on the crystal's structure and ground state.", "r²SCAN puts the magnetic metals Cr, Fe and Co too low in energy beside many of their compounds, so one that has been made can seem unstable, most of all where that element is among its competing phases.", "r²SCAN can give a metal moments that are too large, or that the real one lacks, and can choose the wrong order."], "structure": {"cell": {"a": 6.824, "c": 2.987}, "sites": [["Ti", "3f", 0.421, 0, 0], ["Co", "2d", "1/3", "2/3", 0.5], ["Au", "3g", 0.7629, 0, 0.5]], "relaxed_in": "r²SCAN", "starting_structure": "a calculated one from the Alexandria database"}, "values": {"log_moment_slope_with_log_volume": 5.32, "hydrostatic_bulk_modulus_GPa": 154}, "ground_state": {"method": "r²SCAN", "program": "dft", "energy_above_hull_meV_per_atom": 36, "magnetic_order": "ferrimagnetic"}, "notes_on_the_results": {"notes": ["With 2% less and more volume (steps of 0.02 in ln V), and the shape and atoms relaxed, in the same magnetic order, the pressure changes by +3.21 and −2.93 GPa, which is a bulk modulus of 154 GPa. Each 1% of volume changes a by 0.26% and c by 0.49%.", "The integral of the spin density's size, which is 0.45 μB per atom, changes by −10.85% when squeezed and by +10.43% when stretched, so d ln m/d ln V is 5.32. The net moment changes by +0.002 and +0.007 μB per formula unit."]}, "run_times": {"this_property": ["r²SCAN relaxation in a fixed cell, 7 runs (8 atoms, 1,088 k-points, spin-polarised): from 18 s (1 step) to 36 s (4 steps) on 16 vCPUs (AMD EPYC), summing to 3.2 min."]}}